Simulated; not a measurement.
{"formula": "La5Ir2Au", "space_group": "I4/mcm", "property": "Mössbauer parameters", "of": {"nucleus": "197Au"}, "method": {"name": "r²SCAN", "program": "dft", "known_error": "Those of linear gold(I) were 11 to 38% too small, and those of square-planar gold(III) up to 1.9 mm/s off, most of all where the measured one is near zero. These runs use the DFT code's usual PAW data, as the ground state did."}, "notes": ["The hyperfine field rests on the calculated magnetic order, leaves out its orbital and dipolar parts, which can be as large, and isn't given as a value. It has hardly been tested at this nucleus, and may be several times off.", "Spin–orbit coupling is left out, which can move the gradients at and beside Ir and Au. In our tests it moved some heavy elements' by next to nothing, and Bi's in Bi₂Se₃ by over half.", "The gradients are those of the magnetic state, whose order, uneven filling of the orbitals or slight distortion can give a site a gradient or an asymmetry that the structure's symmetry forbids.", "The line was fitted to shifts from −1.47 to +2.45 mm/s, so one outside that range may be further off."], "caution": "The crystal's structure or ground state is in some doubt; see the notes after the results.", "structure": {"cell": {"a": 8.005, "c": 14.042}, "sites": [["La", "4c", 0, 0, 0], ["La", "16l", 0.1643, 0.6643, 0.1342], ["Ir", "8h", 0.3637, 0.8637, 0], ["Au", "4a", 0, 0, 0.25]], "relaxed_in": "r²SCAN", "starting_structure": "a calculated one from the Alexandria database"}, "values": {"sites": {"Au": {"isomer_shift_mm_per_s": null, "quadrupole_splitting_mm_per_s": -1.09, "Vzz_1e21_V_per_m2": -10.3, "asymmetry": 0, "Vzz_axis": "along c (towards a neighbouring La)", "contact_hyperfine_field_T": null}}}, "ground_state": {"method": "r²SCAN", "program": "dft", "energy_above_hull_meV_per_atom": 19, "magnetic_order": "ferromagnetic", "kind_of_order_is_decided_in_this_method": false}, "notes_on_the_results": {"notes": ["The parameters are for atoms at rest. Velocities are for the γ ray of 77.3 keV. The splitting has the sign of eQVzz, for the ground level's tabulated quadrupole moment Q of +547 mb (Stone, IAEA, INDC(NDS)-0833, 2021).", "At Au the isomer shift comes out as +6.00 mm/s.", "At Au the calculation gives a contact hyperfine field of +0.5 T, counted as positive along the crystal's net spin moment.", "By Löwdin's projections in the DFT code, Au's d orbitals hold 9.61 electrons, and dxy + dx²−y² − (dxz + dyz)/2 − dz² is +0.01, with z along the axis of Vzz. These counts move charge from anions to cations, so they compare only between sites with like neighbours, and to about 0.03 electron. A positive imbalance makes Vzz more positive, but uneven p orbitals, which aren't counted, often outweigh it.", "The isomer shift is against a source in Pt, from the density at the nucleus by a straight line that is fitted to the measured shifts of 12 sites. It misses those by nearly a fifth of their range, so the shift isn't given as a value.", "The remaining notes are on the crystal's structure and ground state.", "The magnetic order is undecided, since a rougher run with opposed spins, which are slight within the atomic spheres, ended near or below parallel spins and wasn't followed up. DFT often gives a metal weak moments that the real one lacks, so this one's may not be real."]}, "run_times": {"this_property": ["r²SCAN single point with electric field gradients (16 atoms, 432 k-points, spin-polarised): 11 min on 16 vCPUs (Intel Xeon).", "r²SCAN single point with electric field gradients on a coarser k-mesh as a check (16 atoms, 200 k-points, spin-polarised): 8.7 min on 4 vCPUs (Intel Xeon).", "r²SCAN single point (16 atoms, 200 k-points, spin-polarised): 65 s on 16 vCPUs (AMD EPYC).", "Together these used 3.9 vCPU-hours."]}}